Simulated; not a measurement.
{"formula": "CaY3Ni14", "space_group": "R3m", "property": "electric field gradients and quadrupole couplings", "method": {"name": "r²SCAN", "program": "our DFT code", "known_error": "In our tests on 74 crystals, none a known magnet or with a U, 83 quadrupole couplings lay typically 10% from the measured ones, but small ones can be far off, and in four salts with nearly degenerate d orbitals Fe's Mössbauer splittings were mostly 1.6 to 3 times too large."}, "notes": ["The gradients are for atoms at rest. Vzz is the tensor's principal value of largest size. A coupling is the size of eQVzz/h, for the isotope's tabulated quadrupole moment Q (Stone, IAEA, INDC(NDS)-0833, 2021). A site's number counts its element's sites in the structure's order.", "The gradients are those of the magnetic state, whose order, uneven filling of the orbitals or slight distortion can give a site a gradient or an asymmetry that the structure's symmetry forbids. Where it makes a site's atoms differ, the largest is given. An NQR line leaves out the hyperfine field of that order, which would split it."], "caution": "Some of these results are doubtful; see the notes after them.", "values": {"sites": {"Ca": {"Vzz_1e21_V_per_m2": 0.08, "asymmetry": 0.0, "Vzz_axis": "along c", "isotope": "43Ca", "quadrupole_coupling_size_MHz": 0.076, "highest_NQR_line_MHz": 0.016}, "Y1": {"Vzz_1e21_V_per_m2": 7.24, "asymmetry": 0.0}, "Y2": {"Vzz_1e21_V_per_m2": 7.04, "asymmetry": 0.0}, "Y3": {"Vzz_1e21_V_per_m2": -0.51, "asymmetry": 0.0}, "Ni1": {"Vzz_1e21_V_per_m2": 0.23, "asymmetry": 0.0, "isotope": "61Ni", "quadrupole_coupling_size_MHz": 0.883, "highest_NQR_line_MHz": 0.441}, "Ni2": {"Vzz_1e21_V_per_m2": 1.0, "asymmetry": 0.0, "isotope": "61Ni", "quadrupole_coupling_size_MHz": 3.93, "highest_NQR_line_MHz": 1.97}, "Ni3": {"Vzz_1e21_V_per_m2": -3.14, "asymmetry": 0.0, "isotope": "61Ni", "quadrupole_coupling_size_MHz": 12.3, "highest_NQR_line_MHz": 6.15}, "Ni4": {"Vzz_1e21_V_per_m2": 0.71, "asymmetry": 0.0, "isotope": "61Ni", "quadrupole_coupling_size_MHz": 2.77, "highest_NQR_line_MHz": 1.38}, "Ni5": {"Vzz_1e21_V_per_m2": 0.53, "asymmetry": 0.0, "isotope": "61Ni", "quadrupole_coupling_size_MHz": 2.08, "highest_NQR_line_MHz": 1.04}, "Ni6": {"Vzz_1e21_V_per_m2": -1.73, "asymmetry": 0.61, "isotope": "61Ni", "quadrupole_coupling_size_MHz": 6.78, "highest_NQR_line_MHz": 3.6}, "Ni7": {"Vzz_1e21_V_per_m2": 1.85, "asymmetry": 0.9, "isotope": "61Ni", "quadrupole_coupling_size_MHz": 7.24, "highest_NQR_line_MHz": 4.08}, "Ni8": {"Vzz_1e21_V_per_m2": -2.63, "asymmetry": 0.7, "isotope": "61Ni", "quadrupole_coupling_size_MHz": 10.3, "highest_NQR_line_MHz": 5.57}}}, "structure": {"cell": {"a": 4.894, "c": 35.923}, "sites": [["Ca", "3a", 0, 0, -0.0001], ["Y", "3a", 0, 0, 0.0957], ["Y", "3a", 0, 0, 0.198], ["Y", "3a", 0, 0, 0.2955], ["Ni", "3a", 0, 0, 0.4257], ["Ni", "3a", 0, 0, 0.5352], ["Ni", "3a", 0, 0, 0.6474], ["Ni", "3a", 0, 0, 0.7594], ["Ni", "3a", 0, 0, 0.8689], ["Ni", "9b", 0.1667, 0.8333, 0.3719], ["Ni", "9b", 0.1667, 0.8333, 0.4806], ["Ni", "9b", 0.1665, 0.8335, 0.5895]], "relaxed_in": "r²SCAN", "starting_structure": "a guess, made by putting other elements into another crystal's structure, and relaxing or resizing it with learned potentials"}, "ground_state": {"method": "r²SCAN", "program": "our DFT code", "energy_above_hull_meV_per_atom": 2, "magnetic_order": "ferromagnetic", "kind_of_order_is_decided_in_this_method": false}, "notes_on_the_results": {"notes": ["The gradient at Ni1, Ni2, Ni3, Ni4, Ni5, Ni6, Ni7 and Ni8 is less sure than the known error says. In our repeats of gradients over 0.3 × 10²¹ V/m² that passed our other checks, our DFT code's and VASP's sizes differed by over a quarter at 17 of 48 sites of Ni and 12 of 44 of Ir, against 4% of all others.", "At Y1, Y2, Y3, Ni1, Ni2, Ni3, Ni4, Ni5, Ni6, Ni7 and Ni8, a coarser mesh of k-points may change the gradient by up to a quarter, or by 0.04 × 10²¹ V/m² where it is small.", "Where the asymmetry is near 1, Vzz's sign and axis say little.", "The remaining notes are on the crystal's structure and ground state.", "The magnetic order is undecided, since the lowest states are too close to rank with confidence. DFT often gives a metal weak moments that the real one lacks, so this one's may not be real."]}, "run_times": {"this_property": ["Our DFT code, r²SCAN single point with electric field gradients, 2 runs (18 atoms, spin-polarised): 64 s (432 k-points) and 2.3 min (784 k-points) on 16 vCPUs (AMD EPYC)."]}}